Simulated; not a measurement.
{"formula": "SrFeRuAs2", "space_group": "I-4m2", "property": "magnetocrystalline anisotropy and orbital moments", "method": {"name": "r²SCAN with spin–orbit coupling, in the projected form, by second variation, summed by tetrahedra", "program": "dft", "known_error": "On 20 ferromagnetic metals in our tests, given their measured structures and orders, it had the measured easy direction for 16 and the anisotropy constant within a factor of two for 10, but another order can reverse its sign. r²SCAN has no unique form for spins that can tilt. On 60 random magnets with small cells, in the DFT code but with smearing, older PAW data and coarser k-meshes, the spin–orbit part in its multicollinear form, which we trust less, differed from the projected form's by a median of 21%, and had the other sign for 6. In the projected form, second variation came within 10% of self-consistent runs for 56 of the 58 of those that had both."}, "notes": ["In the calculated order, spins are opposed in all of the Fe–Fe pairs at 4.00 Å and in none at 5.66 Å. The real crystal's pattern can be another.", "The anisotropy is for 0 K, and includes the dipolar energy. We haven't tested the orbital moments against measurements.", "The remaining notes are on the crystal's structure and ground state.", "r²SCAN puts the magnetic metals Cr, Fe and Co too low in energy beside many of their compounds, so one that has been made can seem unstable, most of all where that element is among its competing phases.", "r²SCAN can give a metal moments that are too large, or that the real one lacks, and can choose the wrong order."], "values": {"anisotropy_constant_MJ_per_m3": 0.4, "anisotropy_energy_meV_per_magnetic_atom": 0.25, "easy_axis": "[1 −1 0]", "hard_axis": "c", "direction_is_clear_of_the_k_point_error": true, "orbital_moments_μB": {"spins along [1 −1 0]": {"Fe": 0.071, "Ru": 0.012}, "spins along [110]": {"Fe": 0.072, "Ru": -0.003}}}, "structure": {"cell": {"a": 3.999, "c": 12.346}, "sites": [["Sr", "2a", 0, 0, 0], ["Fe", "2c", 0, 0.5, 0.25], ["Ru", "2d", 0, 0.5, 0.75], ["As", "4e", 0, 0, 0.3612]], "relaxed_in": "r²SCAN", "starting_structure": "a calculated one from the Open Quantum Materials Database"}, "ground_state": {"method": "r²SCAN", "program": "dft", "energy_above_hull_meV_per_atom": 59, "magnetic_order": "antiferromagnetic"}, "notes_on_the_results": {"notes": ["Spin–orbit coupling is added to the collinear state by second variation. In r²SCAN the spin moments within atomic spheres are Fe ±2.76, Ru ±0.06 μB.", "The easiest direction is [1 −1 0]. Spins along [110] cost 0.246 meV per magnetic atom more, and along c, the hardest, 0.634. The barrier between the first two is K = 0.399 MJ/m³, to within about 0.030 from the k-points and how they are summed. The order has less symmetry than the crystal, and this is for the domain whose spins are reversed by the shortest step along [1 −1 1] and kept by that along [111].", "In meV per magnetic atom, the energy along [110] less that along [1 −1 0] is made of +0.215 from spin–orbit coupling in second variation with smearing, +0.027 from removing the smearing and +0.004 from the dipolar fields between the atoms (without a sample's shape). Half the change in each element's spin–orbit energy is Sr +0.008, Fe −0.013, Ru +0.128, As +0.075. That splits what two elements cause together equally between them, and would add up to the first part if second order were exact.", "Orbital moments are means over a site's atoms, projected on orthogonalised (Löwdin) atomic orbitals, in second variation, and positive where parallel to the atom's spin.", "The dipolar part is summed over the spin density of the run without spin–orbit coupling. It leaves out each atom's field on itself, taking an atom to be all the points that lie nearest to it.", "In its projected form, r²SCAN sees the spin density only along the direction that is being tested, so a tilt of the spins away from that direction has no exchange field.", "The finest k-mesh has 2,048 points. The directions' energies are summed on it by tetrahedra, which have no smearing but converge more slowly with the k-mesh. The density, the spin and orbital moments and the elements' shares have a Gaussian smearing of 0.1 eV. The PAW data and the cutoff, of 561 eV, are the defaults of the DFT code."]}, "run_times": {"this_property": ["r²SCAN single point (10 atoms, 256 k-points, spin-polarised): 21 s on 8 vCPUs (Intel Xeon).", "NumPy and SciPy, dipolar sum over the spin density: 3 s on 8 vCPUs (Intel Xeon).", "r²SCAN single point with force-theorem magnetic anisotropy, continued from the converged state, 2 runs (10 atoms, 256 k-points, spin-polarised): 99 s and 6.8 min (2,048-point k-mesh for the non-self-consistent bands) on 8 vCPUs (Intel Xeon).", "Together these used 70 vCPU-minutes."]}}